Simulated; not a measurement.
{"formula": "Au5Sb3", "space_group": "P4/mmm", "property": "plasma frequency and Fermi velocity", "method": {"name": "r²SCAN", "program": "The DFT code and BoltzTraP2 26.3.1", "known_error": "In our tests on 28 metals, its plasma frequencies missed the measured ones by 13% in the median and were mostly too high, most of all in the magnets Fe and FeSn, at 1.7 and 2.6 times the measured."}, "notes": ["BoltzTraP2 interpolated the bands from 763 irreducible k-points. The sums over the Fermi surface are at 300 K, without spin–orbit coupling. The plasma frequency is Drude's, unscreened. All electrons are taken to have one mean free path λ, which isn't calculated. Correlations that make electrons heavier are left out."], "values": {"plasma_frequency_eV": 6.65, "rms_fermi_velocity_1e5_m_per_s": 10.6, "resistivity_times_mean_free_path_1e-16_ohm_m2": 12.3, "lowest_plasma_frequency_eV": 6.61, "highest_plasma_frequency_eV": 6.66, "resistivity_times_mean_free_path_along_best_axis_1e-16_ohm_m2": 11.9, "resistivity_times_mean_free_path_along_worst_axis_1e-16_ohm_m2": 12.5}, "structure": {"cell": {"a": 7.731, "c": 2.961}, "sites": [["Au", "1a", 0, 0, 0], ["Au", "4k", 0.2347, 0.2347, 0.5], ["Sb", "1d", 0.5, 0.5, 0.5], ["Sb", "2e", 0, 0.5, 0.5]], "relaxed_in": "r²SCAN", "starting_structure": "a calculated one from the Alexandria database"}, "ground_state": {"method": "r²SCAN", "program": "dft", "energy_above_hull_meV_per_atom": 87, "magnetic_order": "none"}, "notes_on_the_results": {"notes": ["The plasma frequency is 6.66 eV in the ab plane and 6.61 along c, with a root mean square of 6.65. On their own k-mesh, these sums have 0.33 states per eV and atom at the Fermi level.", "The resistivity times λ is 12.5 × 10⁻¹⁶ Ω m² in the ab plane and 11.9 along c, with a harmonic mean of 12.3.", "The remaining notes are on the crystal's structure and ground state.", "The crystal's relaxation began in space group Pmm2 with 8 atoms in the primitive cell, and ended within 0.03 Å of the higher symmetry of space group P4/mmm."]}, "run_times": {"this_property": ["r²SCAN single point with band energies, 2 runs (8 atoms, 252 k-points): 21 s (bands at 54 k-points) and 29 s (bands at 128 k-points) on 4 vCPUs (AMD EPYC).", "r²SCAN single point with band energies, 5 runs (8 atoms, 252 k-points): from 16 s (bands at 308 k-points) to 29 s (bands at 763 k-points) on 16 vCPUs (AMD EPYC), summing to 2.0 min.", "BoltzTraP2, band interpolation and Boltzmann transport, 4 runs (8 atoms): from 11 s (5 bands, 54 irreducible k-points) to 15 s (6 bands, 763 irreducible k-points) on 4 vCPUs (AMD EPYC), summing to 51 s.", "Together these used 38 vCPU-minutes."]}}